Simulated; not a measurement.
{"material": "amorphous SiO₂/largely crystalline HfO₂ with an oxide layer of 75% Al and 25% Sc", "family": "dipole layers between amorphous silica and largely crystalline hafnia", "design": {"dopant": "Sc", "codopant": "Al", "share": 75}, "added_cations_1e14_per_cm2": {"Al": 5.44, "Sc": 1.81}, "method": "Learned potentials made this structure. NEP89 quenched the two films, and PET-MAD relaxed them, and then, with every mass set to 25 u, melted the middle of the stack at 5000 K, held it at 3200 K for 4.5 ps, cooled it to 1400 K in 9 ps and then to 100 K, and relaxed it. r²SCAN at 500 eV (PAW, Γ point, dipole correction) then relaxed it for up to 12 steps, towards 0.12 eV/Å. Atoms tagged 0 stayed where the potentials put them, and those tagged 2 moved as one body. The undoped stacks' and crystalline oxides' values were calculated beforehand in the DFT code, with the same PAW files. A threshold shift is the vacuum step of a blank, which is the same stack with a layer of HfO₂, less this stack's.", "check_against_measurements": "This method missed its check: for six elements, differences between mean shifts were 0.32 V off, where 0.25 was allowed and predicting no change gives 0.44. That supports a large change's direction, and not its size. The other quantities are unchecked. Measured with Al alone, in other stacks: +40 mV for each 10¹⁴/cm² (Suarez-Segovia et al., IEEE Electron Device Letters), and +0.12 V for 0.56 nm of its oxide (Zheng et al., IEEE Transactions on Electron Devices, 2022). Measured with Sc alone, in other stacks: −0.05 V for a whole film of its oxide, with fixed charge taken out (Adachi et al., ECS Transactions 11(4), 157, 2007).", "limits": "There is no silicon channel, gate metal or fixed charge, and the layer was put at the interface by hand. The potentials have no explicit long-range electrostatics. PET-MAD's energies favour large dipoles more than r²SCAN's do, so it probably exaggerates differences between layers. The slab's free faces can set its gap. The melt's height is fixed by an assumed volume for each oxide, which the added thickness mostly repeats.", "note": "This is one small glass. Its step scatters from glass to glass by 0.6 to 1.2 V, depending on the layer, so only the mean of many is a prediction. A state's shares are as the DFT code divides it among the atoms, and another division would give other shares.", "zero_of_the_shifts": "The blank only adds HfO₂ to HfO₂, which should shift nothing, yet its vacuum step lies 0.26 ± 0.05 V from that of the stack with no layer, for an unknown cause. So the zero of these shifts is unsure by about that much, and those from the blank were mostly more negative than the measured ones.", "threshold_shift_of_all_cells_V": {"mean": 0.098, "standard_error": 0.076, "cells": 128, "mean_from_the_stack_with_no_layer": 0.363}, "r2SCAN": {"vacuum_step_hafnia_less_silica_eV": -0.7, "slab_gap_eV": 3.313, "highest_filled_state_shares": {"O": 0.94, "Si": 0.03, "Hf": 0.01, "Al": 0.01, "Sc": 0.01}, "lowest_empty_state_shares": {"O": 0.52, "Si": 0.47, "Hf": 0.0, "Al": 0.01, "Sc": 0.0}, "threshold_shift_V": -0.922, "largest_force_left_eV_per_angstrom": 0.1, "dopants": {"Al": {"effective_coordination_number": 4.32, "oxygen_bond_angstrom": 1.819, "share_of_its_oxygens_on_Si": 0.39, "share_of_its_oxygens_on_Hf": 0.61}, "Sc": {"effective_coordination_number": 4.38, "oxygen_bond_angstrom": 2.067, "share_of_its_oxygens_on_Si": 0.75, "share_of_its_oxygens_on_Hf": 0.12}}, "Si_O_Si_bridges": 38, "oxygens_on_one_Si": 19, "O_O_bonds": 0}, "structure_from_the_learned_potentials": {"cell_angstrom": [10.5, 10.5, 28.0], "elements": "O Si O Si O O O Si Si Si Si O O O O O O O Si O O O O O O O O Si Si O O O Si Si Si Si O O O O O Si O Si Si O O Si O O O Si Si Si O O Si O O O O O O O O O O Si Si O O Si O O O O Hf O Hf O Hf O O O O O O O Hf O O O O Hf O Hf Hf Hf Hf Hf O O O O O O O O Hf Hf O O O O O O O O Hf Hf O O Hf O Hf O O Hf O Hf O Hf O O Hf O Hf O Hf Hf O Hf O O Al O Al O Al Sc O O O O Al O O Sc O Al Al O O O", "tags": "11100011011101111000110011011101001011001111000111100000000100000100000112211211111112122112122122112222121111211122211212222222211211212212112211111111111111111111", "positions_angstrom": [[9.926, 3.308, 10.523], [9.041, 1.946, 14.714], [7.777, 1.748, 10.233], [8.991, 2.382, 6.171], [5.299, 9.043, 7.07], [9.316, 6.219, 5.085], [2.659, 0.289, 13.039], [2.849, 0.166, 14.65], [4.609, 7.704, 7.653], [3.356, 6.884, 13.026], [8.877, 9.346, 15.426], [1.772, 9.677, 9.623], [9.418, 9.768, 7.432], [1.476, 2.597, 12.602], [7.262, 5.239, 9.644], [3.281, 6.953, 11.387], [4.179, 5.21, 9.476], [3.86, 3.095, 7.958], [1.38, 1.75, 6.53], [6.755, 5.609, 5.077], [3.344, 5.298, 13.49], [4.682, 7.704, 9.264], [10.026, 8.776, 5.084], [5.055, 3.831, 5.818], [8.526, 2.339, 13.174], [9.531, 9.202, 16.944], [8.08, 2.36, 7.524], [4.461, 6.532, 10.382], [0.34, 4.615, 10.227], [8.316, 6.573, 11.77], [10.437, 7.407, 7.282], [0.953, 7.632, 16.577], [5.292, 5.45, 5.751], [2.692, 6.386, 6.102], [2.487, 0.584, 9.202], [8.342, 5.941, 8.71], [5.706, 6.214, 11.35], [9.858, 5.63, 9.354], [0.071, 2.704, 6.443], [8.96, 0.892, 5.466], [1.759, 4.282, 9.434], [1.817, 1.19, 11.972], [0.635, 5.252, 11.738], [0.562, 9.383, 10.737], [9.948, 10.167, 5.934], [8.339, 5.241, 7.27], [8.464, 3.611, 5.252], [7.592, 1.461, 8.732], [0.48, 0.319, 11.531], [0.446, 8.165, 11.74], [9.165, 0.352, 14.849], [4.161, 2.634, 6.436], [5.199, 0.071, 7.585], [8.218, 5.172, 5.651], [0.951, 0.298, 5.931], [2.693, 2.35, 5.764], [10.4, 7.28, 5.652], [2.547, 5.174, 7.195], [3.906, 0.121, 8.563], [9.858, 9.066, 9.7], [8.208, 7.57, 8.551], [5.4, 6.366, 7.118], [3.919, 6.022, 5.067], [6.625, 0.3, 8.292], [1.715, 1.569, 8.093], [2.685, 1.399, 10.581], [4.995, 1.237, 6.459], [9.597, 8.398, 8.282], [3.162, 4.442, 8.522], [3.12, 7.67, 6.996], [1.366, 6.71, 5.25], [7.182, 5.59, 11.253], [5.282, 4.246, 17.202], [1.858, 9.752, 22.928], [1.859, 6.254, 22.933], [10.28, 6.316, 19.189], [6.885, 2.748, 17.472], [1.857, 2.752, 22.929], [6.74, 9.814, 17.781], [0.183, 9.734, 19.226], [4.206, 1.23, 18.818], [6.084, 6.355, 15.928], [5.55, 1.074, 17.381], [5.544, 6.068, 19.121], [7.881, 4.762, 17.648], [4.264, 4.504, 20.919], [7.955, 0.923, 17.343], [9.513, 4.51, 20.918], [3.009, 8.003, 22.504], [3.126, 3.009, 18.437], [7.579, 7.539, 18.044], [9.517, 8.002, 20.919], [5.715, 3.939, 14.234], [3.006, 1.002, 22.501], [6.784, 1.005, 21.116], [4.58, 4.986, 15.369], [0.423, 9.752, 21.399], [5.674, 6.254, 21.403], [4.151, 7.763, 18.822], [9.279, 8.12, 18.813], [9.51, 1.009, 20.916], [1.538, 4.504, 21.114], [9.55, 9.756, 22.867], [9.548, 2.757, 22.869], [2.651, 0.617, 17.757], [9.551, 6.254, 22.875], [9.722, 8.3, 14.46], [0.2, 4.577, 17.058], [1.237, 9.686, 17.403], [9.554, 4.387, 18.794], [6.788, 4.505, 21.113], [2.667, 1.628, 15.337], [8.114, 9.795, 19.26], [3.104, 5.829, 18.596], [4.26, 1.004, 20.919], [7.11, 6.254, 22.932], [4.3, 9.755, 22.877], [4.197, 9.865, 15.003], [1.985, 5.95, 16.941], [8.255, 1.004, 22.501], [2.478, 8.563, 18.476], [4.3, 6.252, 22.872], [8.26, 8.003, 22.503], [1.543, 8.003, 21.113], [3.006, 4.502, 22.503], [7.107, 2.756, 22.93], [6.79, 8.002, 21.115], [5.67, 2.755, 21.403], [7.109, 9.753, 22.929], [9.399, 1.022, 18.767], [0.239, 2.778, 19.266], [5.671, 9.753, 21.404], [0.267, 1.111, 17.248], [5.268, 9.802, 19.324], [0.421, 2.754, 21.4], [10.347, 2.886, 15.057], [8.258, 4.504, 22.502], [1.535, 1.003, 21.112], [1.818, 2.443, 16.922], [0.423, 6.255, 21.403], [5.493, 2.871, 19.299], [5.287, 8.2, 15.296], [4.265, 8.009, 20.922], [4.297, 2.754, 22.871], [4.339, 4.402, 18.873], [2.642, 4.239, 15.994], [9.918, 4.635, 15.388], [5.178, 8.496, 17.291], [8.564, 2.829, 11.454], [1.6, 4.345, 13.376], [7.772, 2.693, 15.488], [4.772, 7.436, 13.565], [8.245, 2.735, 18.975], [3.545, 6.778, 15.987], [7.395, 3.843, 13.903], [1.59, 9.758, 15.302], [7.372, 4.111, 11.964], [10.001, 6.763, 12.728], [2.097, 7.647, 13.64], [0.991, 8.101, 14.866], [6.655, 6.044, 17.593], [8.561, 5.039, 14.392], [7.24, 9.128, 15.627], [0.569, 5.688, 14.545]]}, "structure_after_r2SCAN": {"cell_angstrom": [10.5, 10.5, 28.0], "elements": "O Si O Si O O O Si Si Si Si O O O O O O O Si O O O O O O O O Si Si O O O Si Si Si Si O O O O O Si O Si Si O O Si O O O Si Si Si O O Si O O O O O O O O O O Si Si O O Si O O O O Hf O Hf O Hf O O O O O O O Hf O O O O Hf O Hf Hf Hf Hf Hf O O O O O O O O Hf Hf O O O O O O O O Hf Hf O O Hf O Hf O O Hf O Hf O Hf O O Hf O Hf O Hf Hf O Hf O O Al O Al O Al Sc O O O O Al O O Sc O Al Al O O O", "tags": "11100011011101111000110011011101001011001111000111100000000100000100000112211211111112122112122122112222121111211122211212222222211211212212112211111111111111111111", "positions_angstrom": [[9.975, 3.293, 10.393], [9.297, 2.145, 14.576], [7.784, 1.758, 10.227], [8.991, 2.382, 6.171], [5.299, 9.043, 7.07], [9.316, 6.219, 5.085], [2.813, 0.434, 12.908], [3.01, 0.361, 14.512], [4.609, 7.704, 7.653], [3.47, 6.998, 12.942], [9.052, 9.56, 15.263], [1.806, 9.676, 9.632], [9.418, 9.768, 7.432], [1.503, 2.681, 12.483], [7.235, 5.246, 9.603], [3.309, 7.029, 11.314], [4.194, 5.226, 9.439], [3.86, 3.095, 7.958], [1.38, 1.75, 6.53], [6.755, 5.609, 5.077], [3.417, 5.411, 13.394], [4.731, 7.722, 9.252], [10.026, 8.776, 5.084], [5.055, 3.831, 5.818], [8.721, 2.483, 13.066], [9.708, 9.441, 16.774], [8.08, 2.36, 7.524], [4.481, 6.541, 10.341], [0.354, 4.636, 10.206], [8.286, 6.661, 11.684], [10.437, 7.407, 7.282], [1.117, 7.853, 16.407], [5.292, 5.45, 5.751], [2.692, 6.386, 6.102], [2.49, 0.584, 9.182], [8.342, 5.941, 8.71], [5.692, 6.176, 11.327], [9.856, 5.654, 9.352], [0.071, 2.704, 6.443], [8.96, 0.892, 5.466], [1.778, 4.319, 9.435], [1.861, 1.264, 11.89], [0.609, 5.253, 11.724], [0.604, 9.37, 10.752], [9.948, 10.167, 5.934], [8.339, 5.241, 7.27], [8.464, 3.611, 5.252], [7.596, 1.455, 8.731], [0.544, 0.326, 11.528], [0.493, 8.156, 11.759], [9.397, 0.553, 14.688], [4.161, 2.634, 6.436], [5.199, 0.071, 7.585], [8.218, 5.172, 5.651], [0.951, 0.298, 5.931], [2.693, 2.35, 5.764], [10.4, 7.28, 5.652], [2.547, 5.174, 7.195], [3.906, 0.121, 8.563], [9.907, 9.044, 9.699], [8.208, 7.57, 8.551], [5.4, 6.366, 7.118], [3.919, 6.022, 5.067], [6.625, 0.3, 8.292], [1.715, 1.569, 8.093], [2.703, 1.468, 10.501], [4.995, 1.237, 6.459], [9.597, 8.398, 8.282], [3.162, 4.442, 8.522], [3.12, 7.67, 6.996], [1.366, 6.71, 5.25], [7.189, 5.628, 11.201], [5.476, 4.488, 17.03], [2.069, 9.976, 22.721], [2.07, 6.478, 22.725], [10.497, 6.529, 18.986], [7.075, 2.971, 17.312], [2.068, 2.975, 22.722], [6.939, 10.037, 17.585], [0.387, 9.957, 19.026], [4.41, 1.443, 18.619], [6.296, 6.563, 15.724], [5.741, 1.302, 17.178], [5.756, 6.288, 18.918], [8.1, 4.981, 17.419], [4.474, 4.728, 20.712], [8.143, 1.155, 17.158], [9.724, 4.733, 20.71], [3.22, 8.226, 22.297], [3.34, 3.227, 18.272], [7.8, 7.726, 17.841], [9.728, 8.226, 20.712], [5.924, 4.089, 14.148], [3.217, 1.226, 22.294], [6.995, 1.228, 20.908], [4.764, 5.204, 15.191], [0.634, 9.976, 21.192], [5.885, 6.477, 21.196], [4.354, 7.971, 18.622], [9.478, 8.325, 18.616], [9.721, 1.232, 20.709], [1.749, 4.728, 20.907], [9.761, 9.98, 22.66], [9.759, 2.98, 22.661], [2.836, 0.841, 17.587], [9.762, 6.478, 22.667], [9.848, 8.474, 14.323], [0.392, 4.767, 16.89], [1.434, 9.903, 17.224], [9.747, 4.602, 18.611], [6.999, 4.729, 20.906], [2.844, 1.838, 15.171], [8.313, 10.006, 19.057], [3.298, 6.041, 18.428], [4.471, 1.227, 20.711], [7.322, 6.477, 22.724], [4.512, 9.978, 22.669], [4.36, 10.052, 14.845], [2.163, 6.182, 16.781], [8.466, 1.228, 22.293], [2.686, 8.763, 18.262], [4.512, 6.475, 22.665], [8.471, 8.227, 22.296], [1.754, 8.227, 20.906], [3.217, 4.725, 22.296], [7.318, 2.98, 22.723], [7.002, 8.226, 20.907], [5.881, 2.979, 21.195], [7.32, 9.976, 22.722], [9.593, 1.235, 18.568], [0.448, 3.002, 19.055], [5.882, 9.976, 21.196], [0.451, 1.344, 17.048], [5.473, 10.025, 19.114], [0.632, 2.978, 21.192], [10.594, 3.134, 14.852], [8.469, 4.728, 22.295], [1.746, 1.227, 20.905], [2.014, 2.67, 16.781], [0.634, 6.478, 21.196], [5.709, 3.091, 19.095], [5.466, 8.397, 15.117], [4.476, 8.233, 20.714], [4.508, 2.977, 22.664], [4.532, 4.63, 18.688], [2.817, 4.453, 15.842], [10.073, 4.852, 15.264], [5.396, 8.692, 17.102], [8.629, 2.872, 11.351], [1.687, 4.389, 13.356], [8.064, 2.947, 15.357], [4.931, 7.473, 13.46], [8.445, 2.959, 18.792], [3.745, 6.988, 15.87], [7.593, 3.994, 13.782], [1.73, 9.98, 15.138], [7.47, 4.164, 11.889], [9.953, 6.746, 12.725], [2.338, 7.892, 13.582], [1.121, 8.312, 14.686], [6.853, 6.251, 17.386], [8.777, 5.245, 14.158], [7.42, 9.369, 15.441], [0.729, 5.91, 14.436]]}, "run_times": ["melt and quench of 2 cells with the learned potential PET-MAD, 64 runs (164 atoms): 2,439 to 7,395 s each on 4 vCPUs (AMD EPYC, Intel Xeon).", "r²SCAN relaxation, 128 runs (164 atoms): 96 to 941 s each on 16 vCPUs (AMD EPYC, Intel Xeon).", "HSE06 single point, 4 runs (164 atoms): 360 to 808 s each on 16 vCPUs (AMD EPYC, Intel Xeon)."]}